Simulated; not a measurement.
{"material": "amorphous As₁₆Se₇₈Te₆", "nominal_atomic_percent": {"As": 16.0, "Se": 78.0, "Te": 6.0}, "how_its_cells_were_made": "A learned potential (a NEP) cooled 6 melts of about 100 atoms (starting temperature 1200 K) at 0.7 K/ps, under 0.3 GPa, and another, PET-MAD, annealed them. VASP, in r²SCAN+rVV10 without spin, then relaxed each glass's atoms and volume at 0 K. The melts were cooled under a load, which was chosen to bring six trial glasses near their measured densities. So fast a quench leaves more disorder than a real glass has, and the composition may really crystallise or unmix.", "cell": "Number 3 of 5. One cell's values scatter about the glass's.", "atoms_in_the_cell": {"As": 16, "Se": 78, "Te": 6}, "structure": {"method": "A learned potential's quench, last relaxed in r²SCAN+rVV10 by our DFT code.", "cubic_cell_side_angstrom": 14.471, "positions_angstrom": {"As": [[1.48, 5.46, 9.7], [8.47, 13.06, 0.7], [10.87, 11.4, 5.74], [5.52, 13.71, 2.2], [6.42, 8.22, 3.16], [4.24, 8.8, 5.86], [13.37, 14.25, 13.49], [14.26, 3.96, 7.0], [10.66, 8.48, 7.58], [10.0, 6.26, 3.43], [5.97, 11.92, 12.73], [0.53, 2.57, 14.18], [4.73, 13.55, 5.48], [5.34, 2.66, 11.55], [13.07, 8.57, 1.77], [7.57, 4.51, 5.45]], "Se": [[5.27, 11.9, 3.82], [12.84, 7.76, 13.98], [2.57, 8.87, 10.57], [9.43, 4.01, 4.05], [3.89, 3.19, 13.47], [9.77, 1.65, 12.81], [7.25, 8.58, 13.91], [5.02, 11.19, 0.37], [10.08, 7.85, 9.87], [11.68, 9.37, 4.81], [11.52, 10.44, 1.79], [1.95, 9.92, 12.54], [12.87, 10.52, 11.05], [10.63, 13.11, 14.01], [13.74, 6.38, 9.89], [12.97, 4.2, 3.77], [12.86, 13.33, 2.51], [8.38, 13.6, 5.0], [5.8, 4.64, 3.71], [5.06, 0.95, 3.9], [7.39, 2.17, 6.09], [11.33, 10.88, 13.89], [0.94, 0.74, 12.64], [8.69, 7.71, 6.35], [7.91, 9.3, 1.65], [5.11, 4.69, 10.22], [6.65, 13.53, 8.04], [5.04, 6.86, 7.08], [10.62, 1.06, 10.65], [8.77, 0.8, 1.67], [4.87, 8.31, 10.96], [2.91, 3.27, 5.27], [13.17, 6.1, 7.62], [7.03, 13.97, 13.44], [10.1, 10.76, 7.98], [1.65, 5.25, 12.09], [1.63, 8.11, 14.11], [2.36, 13.19, 5.56], [11.07, 2.57, 7.2], [12.2, 6.28, 4.54], [10.58, 7.17, 14.28], [0.9, 9.38, 1.46], [4.22, 8.64, 2.28], [9.76, 13.39, 10.26], [14.45, 13.04, 0.86], [10.55, 5.31, 1.24], [13.45, 0.98, 3.47], [3.04, 12.37, 14.38], [7.43, 13.8, 10.27], [14.07, 4.25, 12.72], [6.92, 6.04, 2.21], [13.8, 4.88, 1.69], [14.41, 10.85, 4.28], [7.62, 3.57, 14.29], [13.86, 11.81, 7.66], [8.75, 11.32, 4.57], [13.67, 9.75, 8.96], [12.79, 1.82, 0.26], [5.29, 11.65, 8.34], [3.28, 14.16, 1.5], [0.06, 12.2, 11.31], [3.66, 13.9, 10.87], [3.67, 1.71, 10.12], [9.96, 5.53, 9.28], [2.14, 11.48, 3.89], [1.72, 5.12, 6.01], [1.65, 5.32, 2.09], [3.19, 7.55, 4.11], [4.88, 6.26, 12.04], [11.75, 0.27, 6.76], [2.29, 9.37, 7.17], [9.94, 0.2, 3.63], [3.23, 12.7, 8.92], [13.85, 0.46, 5.74], [8.88, 2.3, 7.94], [0.68, 3.26, 9.06], [10.52, 3.84, 12.62], [7.94, 10.46, 12.74]], "Te": [[5.6, 2.66, 0.83], [2.51, 3.04, 2.65], [6.98, 7.93, 8.29], [8.56, 4.77, 11.21], [0.1, 8.83, 5.96], [13.47, 13.61, 9.41]]}}, "density": {"method": "The volume that VASP's r²SCAN+rVV10 gave after the learned potential's quench.", "known_error": "It was about 4% under the measured density in 32 chalcogenide glasses and films.", "g_per_cm3": 4.45}, "thermal_conductivity": {"method": "Calculated by the harmonic theory of Allen and Feldman, in r²SCAN+rVV10 without spin, by our plane-wave PAW DFT code. That relaxed the cell's atoms again at its volume, to 0.003 eV/Å, and found its force constants by perturbation theory, at 300 eV and Γ. They were interpolated to 4×4×4 wavevectors. The long-ranged forces of the Born charges are left out in this cell, where the filled and empty levels at that k-point, which may be a defect's, lie within 0.5 eV, and the levels there are smeared by 0.05 eV. A mode's diffusivity sums its couplings to the others by the heat flux, and we gave that sum's delta function a Gaussian's standard deviation of 0.35 meV, which is four spacings of the lower half of the modes. The modes have Bose–Einstein statistics, and the structure is frozen at every temperature. Anharmonicity, the long free paths of sound waves, any electrons' heat and a film's interfaces are left out.", "known_error": "It usually reads low, and it failed its check on changes. For about 35 chalcogenide glasses and films at room temperature, it gave a median of about 0.75 of the measured value, and 0.6 to 1.15 for eight in ten. Most bulk selenides read about 0.7, as did Ge₂Sb₂Te₅, the best-measured film, while one laboratory's films and two Te-rich glasses mostly read high. It followed the changes among bulk Ge–Ga–Se glasses, but among like tellurides it did worse than assuming none. Other temperatures are unchecked, and many such glasses soften or crystallise below 600 K.", "at_300_k_w_per_m_k": 0.134, "along_x_y_and_z_at_300_k_w_per_m_k": [0.142, 0.12, 0.138], "by_temperature_w_per_m_k": {"100 K": 0.124, "150 K": 0.129, "200 K": 0.132, "250 K": 0.133, "300 K": 0.134, "400 K": 0.134, "500 K": 0.135, "600 K": 0.135}}, "notes_on_the_results": {"remarks": ["One melt gave no relaxation. The relaxation stalled."]}, "run_times": ["r²SCAN+rVV10 relaxation, perturbation theory and Allen–Feldman sums in our DFT code (100 atoms): 1,208 s on 16 vCPUs (AMD EPYC)."]}